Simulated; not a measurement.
{"formula": "BaRhIrSn2", "space_group": "P4/nmm", "property": "relaxed structure and formation energy", "method": {"name": "r²SCAN", "program": "dft", "known_error": "On alloys and other crystals with few anions or none in our tests, it missed measured formation enthalpies by 0.05 eV per atom and volumes by 1.5% on average. Its competing phases and elements may have used any of our builds. Put on one zero, their energies agreed within 0.13 meV per atom in nine of ten, but about one magnetic run in fifty ended in another state."}, "notes": ["A learned potential took the relaxation's first steps, and DFT finished it. No distortion of lower symmetry was looked for, except any that an order of spins or orbitals brings, so the crystal may be unstable against one.", "The values with spin–orbit coupling rest on a further run, with no atom moved. All the others leave it out.", "The hull is built from a list of measured and predicted phases of these elements, in the same method. Most of those were relaxed by a learned potential and then loosely by DFT, which in a few left the potential's cell as it was.", "In our tests the cohesive energies of 22 transition metals missed by 0.4 eV per atom on average, and a compound carries its elements' errors in proportion.", "The states at the Fermi level are averaged over about 0.1 eV.", "A label such as Sn1 counts that element's sites, in the structure's order.", "The formation energy is relative to bcc Ba, fcc Rh, fcc Ir and grey Sn.", "Our list of phases has no other structure of this formula, so none was compared.", "r²SCAN puts grey tin, the reference for Sn, about 0.1 eV per atom too far below white tin, the metal (against the real difference in Mehl et al., arXiv:2010.07168). So a metal's formation energy can be about 0.1 eV too high for each Sn atom, as our fit to measured intermetallics also finds, with a wide scatter. That changes its energy above the hull only where elemental Sn is a competing phase."], "structure": {"origin_choice": 2, "cell": {"a": 4.657, "c": 10.753}, "sites": [["Ba", "2c", 0.25, 0.25, 0.2453], ["Rh", "2a", 0.75, 0.25, 0], ["Ir", "2c", 0.25, 0.25, 0.6279], ["Sn", "2b", 0.75, 0.25, 0.5], ["Sn", "2c", 0.25, 0.25, 0.8788]], "relaxed_in": "r²SCAN", "before_relaxation": {"source": "a calculated one from the Open Quantum Materials Database", "space_group": "P4/nmm", "origin_choice": 2, "cell": {"a": 4.665, "c": 10.891}, "sites": [["Ba", "2c", 0.25, 0.25, 0.2454], ["Rh", "2a", 0.75, 0.25, 0], ["Ir", "2c", 0.25, 0.25, 0.6285], ["Sn", "2b", 0.75, 0.25, 0.5], ["Sn", "2c", 0.25, 0.25, 0.8777]]}}, "values": {"formation_energy_eV_per_atom": -0.577, "energy_above_hull_meV_per_atom": 3, "cohesive_energy_eV_per_atom": 4.8, "band_gap_eV": 0.0, "states_at_fermi_level_per_eV_per_atom": 0.7, "unenhanced_sommerfeld_coefficient_mJ_per_K2_per_mol_of_atoms": 1.64, "density_g_per_cm3": 9.54, "volume_Å3_per_atom": 23.32, "magnetic_order": "none", "formation_energy_with_spin_orbit_eV_per_atom": -0.57, "band_gap_with_spin_orbit_eV": 0.0, "states_at_fermi_level_with_spin_orbit_per_eV_per_atom": 0.64, "dimensions_of_bonding": 3, "is_polar": false, "nearest_neighbours_Å": {"Rh–Sn": 2.67, "Ir–Sn": 2.7, "Ba–Rh": 3.52}, "neighbours": {"Ba": "4 Rh at 3.52 Å, 8 Sn (4 at 3.55 and 4 at 3.59 Å) and 4 Ir at 3.56 Å [1 more Sn at 3.94 Å]", "Rh": "4 Sn at 2.67 Å, 4 Rh at 3.29 Å and 4 Ba at 3.52 Å", "Ir": "5 Sn at 2.70 Å and 4 Ba at 3.56 Å", "Sn1": "4 Ir at 2.70 Å, 4 Sn at 3.29 Å and 4 Ba at 3.59 Å [distorted cuboctahedron]", "Sn2": "4 Rh at 2.67 Å, 1 Ir at 2.70 Å and 4 Ba at 3.55 Å [1 more Ba at 3.94 Å]"}, "lowest_mixture_of_other_formulas": [{"formula": "BaRh2Sn2", "space_group": "I4/mmm", "share_of_atoms": 0.5, "formation_energy_eV_per_atom": -0.663, "structure_is_by_analogy": true}, {"formula": "Ba2Ir4Sn5", "space_group": "Cmcm", "share_of_atoms": 0.44, "formation_energy_eV_per_atom": -0.516, "structure_is_by_analogy": true}, {"formula": "BaIr2", "space_group": "P4_332", "share_of_atoms": 0.06, "formation_energy_eV_per_atom": -0.362, "structure_is_by_analogy": true}], "energy_above_that_mixture_meV_per_atom": 3}, "notes_on_the_results": {"notes": ["The relaxed crystal is itself among the listed phases, one from OQMD.", "Weak moments appear on a coarse mesh of k-points, but not on the finest."]}, "run_times": {"relaxation_and_ground_state": ["The learned potential PET-MAD, first guess at the structure, which DFT may not use (10 atoms): 11 s on 4 vCPUs (Intel Xeon).", "r²SCAN single point, 6 runs: from 11 s (10 atoms, 128 k-points, light settings) to 41 s (20 atoms, 64 k-points, spin-polarised, light settings) on 4 vCPUs (AMD EPYC), summing to 2.1 min.", "r²SCAN single point, 4 runs (spin-polarised): from 21 s (10 atoms, 384 k-points) to 41 s (20 atoms, 64 k-points, light settings) on 16 vCPUs (AMD EPYC), summing to 1.7 min.", "r²SCAN relaxation, 2 runs (10 atoms, 192 k-points, spin-polarised, 5 steps): 20 to 21 s each on 16 vCPUs (AMD EPYC).", "r²SCAN single point with band energies (10 atoms, 196 k-points, bands at 111 k-points): 14 s on 16 vCPUs (AMD EPYC).", "r²SCAN single point with density of states (10 atoms, 147 k-points, 1,176-point k-mesh for the density of states): 11 s on 16 vCPUs (AMD EPYC).", "r²SCAN+SOC single point with density of states (10 atoms, 147 k-points, 1,176-point k-mesh for the density of states): 35 s on 16 vCPUs (AMD EPYC).", "Together these used 64 vCPU-minutes."]}}